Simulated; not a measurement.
{"formula": "LaTi6O12", "space_group": "Cm", "property": "effective masses", "method": {"name": "r²SCAN+U without spin–orbit coupling or phonons, as the bare bands' conductivity masses, averaged over each edge's carriers at 300 K", "program": "The DFT code and BoltzTraP2 26.3.1"}, "notes": ["A carrier's mass is the harmonic mean over directions.", "The distance to the next band is the least at one k-point, among the states within 0.1 eV of the edge.", "A density-of-states mass is that of one band with both spins which would hold as many carriers.", "The moments are held in their order, which a real crystal may have lost at 300 K. Another order, even of nearly the same energy, can halve or double a heavy mass.", "Values are capped at 50 mₑ. A heavier mass is only rough, and the interpolation's noise can make it far too light.", "The calculated cell is nearly 3 copies of a smaller one. That folds the bands, so the next band can be the same one, brought from another wavevector.", "These masses can depend strongly on the U, and with the same U two codes differed by a quarter in one of our tests. Real carriers in such a crystal may hop as small polarons, which are left out.", "The remaining notes are on the crystal's structure and ground state.", "r²SCAN+U can choose the wrong magnetic order, or give one to a crystal that really has none.", "A U can give moments to a compound with one d electron that really has none, as it does the metal SrVO₃, and VO₂, whose ions really pair.", "With a U, an order of the d orbitals can distort a crystal far more than it really does."], "caution": "Some of these results are doubtful; see the notes after them.", "values": {"electron_mass_mₑ": 6.0, "electron_masses_by_direction_mₑ": {"at 19° from a": 4.1, "along b": 5.9, "at 19° from the normal to the ab plane": 12}, "electron_density_of_states_mass_mₑ": 4.0, "effective_density_of_conduction_states_at_300_K_per_cm3": 2e+20, "distance_to_the_next_conduction_band_of_its_spin_eV": 0.0, "distance_to_the_conduction_bottom_of_the_other_spin_eV": 0.14, "hole_mass_mₑ": 11, "hole_masses_by_direction_mₑ": {"along b": 4.1, "at 6° from a": 46, "at 6° from the normal to the ab plane": "over 50"}, "hole_density_of_states_mass_mₑ": 9.3, "effective_density_of_valence_states_at_300_K_per_cm3": 7.1e+20, "distance_to_the_next_valence_band_of_its_spin_eV": 0.01, "distance_to_the_valence_top_of_the_other_spin_eV": 2.98}, "structure": {"cell": {"a": 13.691, "b": 9.012, "c": 9.476, "beta": 130.76}, "sites": [["La", "4b", 0, 0.2352, 0], ["Ti", "2a", 0.1593, 0, 0.8387], ["Ti", "2a", 0.3625, 0, 0.5547], ["Ti", "2a", 0.6489, 0, 0.4782], ["Ti", "2a", 0.8312, 0, 0.1953], ["Ti", "4b", 0.1368, 0.1587, 0.4803], ["Ti", "4b", 0.1611, 0.3306, 0.8273], ["Ti", "4b", 0.342, 0.1671, 0.2064], ["Ti", "4b", 0.3507, 0.3356, 0.5455], ["O", "2a", 0.1349, 0, 0.6169], ["O", "2a", 0.1689, 0, 0.3689], ["O", "2a", 0.209, 0, 0.0878], ["O", "2a", 0.4537, 0, 0.2747], ["O", "2a", 0.5453, 0, 0.7635], ["O", "2a", 0.7876, 0, 0.9486], ["O", "2a", 0.8448, 0, 0.6884], ["O", "2a", 0.8634, 0, 0.4255], ["O", "4b", 0.0397, 0.1774, 0.7705], ["O", "4b", 0.135, 0.3347, 0.6096], ["O", "4b", 0.1552, 0.3273, 0.3499], ["O", "4b", 0.2005, 0.3234, 0.0822], ["O", "4b", 0.2954, 0.1777, 0.9496], ["O", "4b", 0.3351, 0.1761, 0.6762], ["O", "4b", 0.3649, 0.1735, 0.4197], ["O", "4b", 0.4574, 0.3293, 0.2674]], "relaxed_in": "r²SCAN+U (U = 1.4 eV on Ti)", "starting_structure": "a calculated one from the Materials Project"}, "ground_state": {"method": "r²SCAN+U", "program": "dft", "energy_above_hull_meV_per_atom": 62, "magnetic_order": "ferromagnetic", "kind_of_order_is_decided_in_this_method": false}, "notes_on_the_results": {"notes": ["Holes: 4.11 mₑ along b, 46.5 at 6° from a and 78 at 6° from the normal to the ab plane, with a harmonic mean of 10.8. Their density-of-states mass, that of one band with both spins which would hold as many carriers as all their valleys do, is 9.27 mₑ. At the edge's own wavevector, the next band of its spin lies 0.07 eV lower. Among the states within 0.1 eV of the edge, that vertical distance falls to about 0.01 eV. The other spin's edge lies about 2.98 eV lower.", "The gap of these bands, 0.60 eV, is well under HSE06's, 1.15, but HSE06 can overstate the gaps of such compounds, so either may be the nearer.", "The real crystal may be a metal, without these band edges.", "The remaining notes are on the crystal's structure and ground state.", "The crystal's relaxation began in space group C2/m with 38 atoms in the primitive cell, and didn't keep that symmetry.", "Learned potentials relaxed some other structures of this formula and put them higher, and DFT didn't calculate them, so one may still be lower.", "The magnetic order is undecided, since the lowest states are too close to rank with confidence.", "The gap depends on the order: in r²SCAN+U and on the same k-points, another state, with opposed spins and no net moment, has a gap that is 0.05 eV wider."], "on_the_method": {"known_error": "We have no test on magnets or on bands as narrow as its electrons' and holes', whose masses depend strongly on the functional and the U, and whose real carriers often hop as small polarons."}}, "run_times": {"this_property": ["r²SCAN+U single point with band energies, 6 runs (38 atoms, 100 k-points, spin-polarised): from 63 s (bands at 2 k-points) to 8.6 min (bands at 320 k-points) on 16 vCPUs (AMD EPYC), summing to 27 min.", "BoltzTraP2, band interpolation and Boltzmann transport (38 atoms, 20 bands, 309 irreducible k-points): 6 s on 4 vCPUs (AMD EPYC).", "Together these used 7.2 vCPU-hours."]}}